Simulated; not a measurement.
{"series": "the step X–H → H in one of that atom's back bonds (X is the site's own atom), at the dangling bonds in a stack of SiO₂ on relaxed Si₀.₂₅Ge₀.₇₅(001)", "what_changes": "the site", "about": "These values are gathered from the members' own records, and the series may have further members that aren't given here. A pair of members is compared in the methods that have both. The methods disagree on it if two put it in opposite orders, each by more than any stated margin, and it's otherwise too close to tell if one is within that margin. Signs are counted likewise. A percentage is null where the mean size is within the margin. Agreement between methods doesn't show that they're right.", "quantities": [{"quantity": "the barrier from the start, in eV", "methods_and_checks": ["Plane-wave PAW DFT, with waves that fade out about a cutoff of 510 eV and end at 561, the one k-point (¼, ¼, ¼) and 0.01 eV of Gaussian smearing. A learned potential proposed each route, and r²SCAN and HSE06 each relaxed its ends and its elastic band, unless a member's note says otherwise. The other hybrids are single points on HSE06's path, and the other functionals on r²SCAN's. Each member has its own lowest route, so the partner atoms can differ, as well as what the series changes. A route has a start and an end. Each is this route's own local minimum, with the reactants or the products side by side, and their lowest form can lie well under it. Against 10 measured activation energies of H₂'s reaction with dangling bonds and of the H's loss, with zero-point terms, HSE06 was 0.35 eV off on average (16% of their size). That missed our marks, but beat predicting no change between like cases. The others' mean misses were: HISS 0.36 eV (17%), r²SCAN 0.39 eV (18%). At the Si and Ge of a channel, its barriers counted from H₂ in the gas were on average 0.33 eV too low (21%), and its energies to free an H atom 0.48 eV too high (18%). Some of the measured barriers count from H₂ dissolved in the oxide, which could move that first error by 0.1 eV (6%) either way. Those are all in Si, SiGe, SiC or SiO₂, and no other material's, passivant's or step's energy was checked. On SiO₂ on relaxed Si₀.₂₅Ge₀.₇₅(001): The alloy's order has two planes of pure Ge and two of half Ge in turn, which a trend with depth will follow."], "members": [{"member": "a dangling bond on Ge, backed by two Ge and one Si, at H112, 0.5 Å into the Si₀.₂₅Ge₀.₇₅ from interface 2, relaxed Si₀.₂₅Ge₀.₇₅(001) under SiO₂", "note": "In r²SCAN another route's end, with the products placed otherwise, lies 0.53 eV under this one's, so the barrier from there is that much higher.", "HSE06": 1.45, "HISS": 1.63, "r²SCAN": 1.38, "RPBE": 1.24}, {"member": "a dangling bond on Ge, backed by two Si and one Ge, at H106, 0.9 Å into the Si₀.₂₅Ge₀.₇₅ from interface 1, relaxed Si₀.₂₅Ge₀.₇₅(001) under SiO₂", "note": "In r²SCAN another route's end, with the products placed otherwise, lies 0.51 eV under this one's, so the barrier from there is that much higher. The two paths differ in whether Ge91–Ge102 changes, so some of the functionals' spread may come from that.", "HSE06": 1.63, "HISS": 1.8, "r²SCAN": 1.56, "RPBE": 1.44}], "agreement": {"margin": 0.05, "all methods": {"on_each_member's_sign": {"agree": 2, "disagree": 0}, "on_each_pair's_order": {"agree": 1, "disagree": 0}}, "HISS against HSE06": {"on_each_member's_sign": {"agree": 2, "disagree": 0}, "on_each_pair's_order": {"agree": 1, "disagree": 0}, "mean_difference": 0.175, "mean_absolute_difference_as_percent_of_the_mean_size": 11.4, "mean_absolute_difference_in_changes_between_members_as_percent_of_their_mean_size": 5.6}, "r²SCAN against HSE06": {"on_each_member's_sign": {"agree": 2, "disagree": 0}, "on_each_pair's_order": {"agree": 1, "disagree": 0}, "mean_difference": -0.07, "mean_absolute_difference_as_percent_of_the_mean_size": 4.5, "mean_absolute_difference_in_changes_between_members_as_percent_of_their_mean_size": 0.0}, "RPBE against HSE06": {"on_each_member's_sign": {"agree": 2, "disagree": 0}, "on_each_pair's_order": {"agree": 1, "disagree": 0}, "mean_difference": -0.2, "mean_absolute_difference_as_percent_of_the_mean_size": 13.0, "mean_absolute_difference_in_changes_between_members_as_percent_of_their_mean_size": 11.1}}}, {"quantity": "the reverse barrier, in eV", "methods_and_checks": ["Plane-wave PAW DFT, with waves that fade out about a cutoff of 510 eV and end at 561, the one k-point (¼, ¼, ¼) and 0.01 eV of Gaussian smearing. A learned potential proposed each route, and r²SCAN and HSE06 each relaxed its ends and its elastic band, unless a member's note says otherwise. The other hybrids are single points on HSE06's path, and the other functionals on r²SCAN's. Each member has its own lowest route, so the partner atoms can differ, as well as what the series changes. A route has a start and an end. Each is this route's own local minimum, with the reactants or the products side by side, and their lowest form can lie well under it. Against 10 measured activation energies of H₂'s reaction with dangling bonds and of the H's loss, with zero-point terms, HSE06 was 0.35 eV off on average (16% of their size). That missed our marks, but beat predicting no change between like cases. The others' mean misses were: HISS 0.36 eV (17%), r²SCAN 0.39 eV (18%). At the Si and Ge of a channel, its barriers counted from H₂ in the gas were on average 0.33 eV too low (21%), and its energies to free an H atom 0.48 eV too high (18%). Some of the measured barriers count from H₂ dissolved in the oxide, which could move that first error by 0.1 eV (6%) either way. Those are all in Si, SiGe, SiC or SiO₂, and no other material's, passivant's or step's energy was checked. On SiO₂ on relaxed Si₀.₂₅Ge₀.₇₅(001): The alloy's order has two planes of pure Ge and two of half Ge in turn, which a trend with depth will follow."], "members": [{"member": "a dangling bond on Ge, backed by two Ge and one Si, at H112, 0.5 Å into the Si₀.₂₅Ge₀.₇₅ from interface 2, relaxed Si₀.₂₅Ge₀.₇₅(001) under SiO₂", "note": "In r²SCAN another route's end, with the products placed otherwise, lies 0.53 eV under this one's, so the barrier from there is that much higher.", "HSE06": 0.11, "HISS": 0.15, "r²SCAN": 0.09, "RPBE": 0.09}, {"member": "a dangling bond on Ge, backed by two Si and one Ge, at H106, 0.9 Å into the Si₀.₂₅Ge₀.₇₅ from interface 1, relaxed Si₀.₂₅Ge₀.₇₅(001) under SiO₂", "note": "In r²SCAN another route's end, with the products placed otherwise, lies 0.51 eV under this one's, so the barrier from there is that much higher. The two paths differ in whether Ge91–Ge102 changes, so some of the functionals' spread may come from that.", "HSE06": 0.25, "HISS": 0.25, "r²SCAN": 0.18, "RPBE": 0.22}], "agreement": {"margin": 0.05, "all methods": {"on_each_member's_sign": {"agree": 2, "disagree": 0}, "on_each_pair's_order": {"agree": 1, "disagree": 0}}, "HISS against HSE06": {"on_each_member's_sign": {"agree": 2, "disagree": 0}, "on_each_pair's_order": {"agree": 1, "disagree": 0}, "mean_difference": 0.02, "mean_absolute_difference_as_percent_of_the_mean_size": 11.1, "mean_absolute_difference_in_changes_between_members_as_percent_of_their_mean_size": 28.6}, "r²SCAN against HSE06": {"on_each_member's_sign": {"agree": 2, "disagree": 0}, "on_each_pair's_order": {"agree": 1, "disagree": 0}, "mean_difference": -0.045, "mean_absolute_difference_as_percent_of_the_mean_size": 25.0, "mean_absolute_difference_in_changes_between_members_as_percent_of_their_mean_size": 35.7}, "RPBE against HSE06": {"on_each_member's_sign": {"agree": 2, "disagree": 0}, "on_each_pair's_order": {"agree": 1, "disagree": 0}, "mean_difference": -0.025, "mean_absolute_difference_as_percent_of_the_mean_size": 13.9, "mean_absolute_difference_in_changes_between_members_as_percent_of_their_mean_size": 7.1}}}, {"quantity": "the reaction energy, in eV", "methods_and_checks": ["Plane-wave PAW DFT, with waves that fade out about a cutoff of 510 eV and end at 561, the one k-point (¼, ¼, ¼) and 0.01 eV of Gaussian smearing. A learned potential proposed each route, and r²SCAN and HSE06 each relaxed its ends and its elastic band, unless a member's note says otherwise. The other hybrids are single points on HSE06's path, and the other functionals on r²SCAN's. Each member has its own lowest route, so the partner atoms can differ, as well as what the series changes. A route has a start and an end. Each is this route's own local minimum, with the reactants or the products side by side, and their lowest form can lie well under it. Against 10 measured activation energies of H₂'s reaction with dangling bonds and of the H's loss, with zero-point terms, HSE06 was 0.35 eV off on average (16% of their size). That missed our marks, but beat predicting no change between like cases. The others' mean misses were: HISS 0.36 eV (17%), r²SCAN 0.39 eV (18%). At the Si and Ge of a channel, its barriers counted from H₂ in the gas were on average 0.33 eV too low (21%), and its energies to free an H atom 0.48 eV too high (18%). Some of the measured barriers count from H₂ dissolved in the oxide, which could move that first error by 0.1 eV (6%) either way. Those are all in Si, SiGe, SiC or SiO₂, and no other material's, passivant's or step's energy was checked. On SiO₂ on relaxed Si₀.₂₅Ge₀.₇₅(001): The alloy's order has two planes of pure Ge and two of half Ge in turn, which a trend with depth will follow."], "members": [{"member": "a dangling bond on Ge, backed by two Ge and one Si, at H112, 0.5 Å into the Si₀.₂₅Ge₀.₇₅ from interface 2, relaxed Si₀.₂₅Ge₀.₇₅(001) under SiO₂", "note": "In r²SCAN another route's end, with the products placed otherwise, lies 0.53 eV under this one's, so the barrier from there is that much higher.", "HSE06": 1.35, "HISS": 1.49, "r²SCAN": 1.29, "RPBE": 1.15}, {"member": "a dangling bond on Ge, backed by two Si and one Ge, at H106, 0.9 Å into the Si₀.₂₅Ge₀.₇₅ from interface 1, relaxed Si₀.₂₅Ge₀.₇₅(001) under SiO₂", "note": "In r²SCAN another route's end, with the products placed otherwise, lies 0.51 eV under this one's, so the barrier from there is that much higher. The two paths differ in whether Ge91–Ge102 changes, so some of the functionals' spread may come from that.", "HSE06": 1.39, "HISS": 1.55, "r²SCAN": 1.37, "RPBE": 1.22}], "agreement": {"margin": 0.05, "all methods": {"on_each_member's_sign": {"agree": 2, "disagree": 0}, "on_each_pair's_order": {"agree": 0, "disagree": 0, "too_close_to_tell": 1}}, "HISS against HSE06": {"on_each_member's_sign": {"agree": 2, "disagree": 0}, "on_each_pair's_order": {"agree": 0, "disagree": 0, "too_close_to_tell": 1}, "mean_difference": 0.15, "mean_absolute_difference_as_percent_of_the_mean_size": 10.9, "mean_absolute_difference_in_changes_between_members_as_percent_of_their_mean_size": null}, "r²SCAN against HSE06": {"on_each_member's_sign": {"agree": 2, "disagree": 0}, "on_each_pair's_order": {"agree": 0, "disagree": 0, "too_close_to_tell": 1}, "mean_difference": -0.04, "mean_absolute_difference_as_percent_of_the_mean_size": 2.9, "mean_absolute_difference_in_changes_between_members_as_percent_of_their_mean_size": null}, "RPBE against HSE06": {"on_each_member's_sign": {"agree": 2, "disagree": 0}, "on_each_pair's_order": {"agree": 0, "disagree": 0, "too_close_to_tell": 1}, "mean_difference": -0.185, "mean_absolute_difference_as_percent_of_the_mean_size": 13.5, "mean_absolute_difference_in_changes_between_members_as_percent_of_their_mean_size": null}}}, {"quantity": "the top's height over the separated reactants, with the site neutral, any molecule in the gas and any carrier at the band edge of Si₀.₂₅Ge₀.₇₅, in eV", "methods_and_checks": ["Plane-wave PAW DFT, with waves that fade out about a cutoff of 510 eV and end at 561, the one k-point (¼, ¼, ¼) and 0.01 eV of Gaussian smearing. A learned potential proposed each route, and r²SCAN and HSE06 each relaxed its ends and its elastic band, unless a member's note says otherwise. The other hybrids are single points on HSE06's path, and the other functionals on r²SCAN's. Each member has its own lowest route, so the partner atoms can differ, as well as what the series changes. A route has a start and an end. Each is this route's own local minimum, with the reactants or the products side by side, and their lowest form can lie well under it. Against 10 measured activation energies of H₂'s reaction with dangling bonds and of the H's loss, with zero-point terms, HSE06 was 0.35 eV off on average (16% of their size). That missed our marks, but beat predicting no change between like cases. The others' mean misses were: HISS 0.36 eV (17%), r²SCAN 0.39 eV (18%). At the Si and Ge of a channel, its barriers counted from H₂ in the gas were on average 0.33 eV too low (21%), and its energies to free an H atom 0.48 eV too high (18%). Some of the measured barriers count from H₂ dissolved in the oxide, which could move that first error by 0.1 eV (6%) either way. Those are all in Si, SiGe, SiC or SiO₂, and no other material's, passivant's or step's energy was checked. On SiO₂ on relaxed Si₀.₂₅Ge₀.₇₅(001): The alloy's order has two planes of pure Ge and two of half Ge in turn, which a trend with depth will follow."], "members": [{"member": "a dangling bond on Ge, backed by two Ge and one Si, at H112, 0.5 Å into the Si₀.₂₅Ge₀.₇₅ from interface 2, relaxed Si₀.₂₅Ge₀.₇₅(001) under SiO₂", "note": "In r²SCAN another route's end, with the products placed otherwise, lies 0.53 eV under this one's, so the barrier from there is that much higher.", "HSE06": 1.45, "HISS": 1.63, "r²SCAN": 1.38, "RPBE": 1.24}, {"member": "a dangling bond on Ge, backed by two Si and one Ge, at H106, 0.9 Å into the Si₀.₂₅Ge₀.₇₅ from interface 1, relaxed Si₀.₂₅Ge₀.₇₅(001) under SiO₂", "note": "In r²SCAN another route's end, with the products placed otherwise, lies 0.51 eV under this one's, so the barrier from there is that much higher. The two paths differ in whether Ge91–Ge102 changes, so some of the functionals' spread may come from that.", "HSE06": 1.63, "HISS": 1.79, "r²SCAN": 1.56, "RPBE": 1.44}], "agreement": {"margin": 0.05, "all methods": {"on_each_member's_sign": {"agree": 2, "disagree": 0}, "on_each_pair's_order": {"agree": 1, "disagree": 0}}, "HISS against HSE06": {"on_each_member's_sign": {"agree": 2, "disagree": 0}, "on_each_pair's_order": {"agree": 1, "disagree": 0}, "mean_difference": 0.17, "mean_absolute_difference_as_percent_of_the_mean_size": 11.0, "mean_absolute_difference_in_changes_between_members_as_percent_of_their_mean_size": 11.1}, "r²SCAN against HSE06": {"on_each_member's_sign": {"agree": 2, "disagree": 0}, "on_each_pair's_order": {"agree": 1, "disagree": 0}, "mean_difference": -0.07, "mean_absolute_difference_as_percent_of_the_mean_size": 4.5, "mean_absolute_difference_in_changes_between_members_as_percent_of_their_mean_size": 0.0}, "RPBE against HSE06": {"on_each_member's_sign": {"agree": 2, "disagree": 0}, "on_each_pair's_order": {"agree": 1, "disagree": 0}, "mean_difference": -0.2, "mean_absolute_difference_as_percent_of_the_mean_size": 13.0, "mean_absolute_difference_in_changes_between_members_as_percent_of_their_mean_size": 11.1}}}]}